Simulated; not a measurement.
{"formula": "CaLaCuSn", "space_group": "F-43m", "property": "band gap", "method": {"name": "HSE06, without phonons or spin–orbit coupling", "program": "dft", "known_error": "In our tests HSE06 closed several narrow gaps, of up to 0.3 eV, and an optical one of 0.75 eV. A zero can also be false where the real crystal has a lower symmetry."}, "structure": {"cell": {"a": 7.556}, "sites": [["Ca", "4a", 0, 0, 0], ["La", "4b", 0.5, 0.5, 0.5], ["Cu", "4c", 0.25, 0.25, 0.25], ["Sn", "4d", 0.75, 0.75, 0.75]], "relaxed_in": "r²SCAN", "starting_structure": "a calculated one from the Alexandria database"}, "values": {"band_gap_eV": 0.0, "band_gap_with_spin_orbit_eV": null}, "ground_state": {"method": "r²SCAN", "program": "dft", "energy_above_hull_meV_per_atom": 132, "band_gap_eV": 0.0, "band_gap_with_spin_orbit_eV": 0.0, "magnetic_order": "none"}, "notes_on_the_results": {"notes": ["HSE06 with spin–orbit coupling wasn't run, since so plain a metal would have no gap with it either."]}, "run_times": {"this_property": ["HSE06 single point with band energies (4 atoms, 5×5×5 k-mesh, bands at 5 k-points): 14 s on 16 vCPUs (AMD EPYC)."]}}